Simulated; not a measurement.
{"material": "GaN with Lu on 8.33% of the cation sites, as a (0001) film at 0% biaxial strain", "series": ["GaN with 4 X on cation sites, in a cell of 48 formula units, as a film at 0% strain: the element X changes", "GaN with n Lu on cation sites, in a cell of 48 formula units, as a film at 0% strain: the number n changes", "GaN with 4 Lu on cation sites, in a cell of 48 formula units, as a film: the strain changes"], "method": "Plane-wave PAW DFT in our DFT code, with static nuclei, in a neutral periodic cell of 48 formula units, Ga44Lu4N48. Structures were searched with the learned potential PET-MAD, which also proposed the steps, and relaxed on r²SCAN+rVV10's forces at the k-point (¼, ¼, ¼). Values in r²SCAN, PBEsol and LDA are each relaxed again in that functional, on its own lattice, and HSE06's are single points on the r²SCAN+rVV10 structures. Energies, gaps and charges are taken on four k-points that include Γ, after a search for lower electronic states, which also tries spin in the main method, and in the others if the gap is narrow. A gap is between the last filled and the first empty level there, a defect's included. The smooth cutoff is centred at 570 eV, or 510 eV in HSE06. The film is a bulk cell with no surfaces, whose plane is held at this strain from the same composition's stress-free wurtzite phase (positive is tensile). Its height is free. The cations are in one fixed quasi-random arrangement. Coordinations are Hoppe's effective ones, with their weighted bond lengths. The dopants' and vacancies' sites aren't searched again in the reversed state, so it can differ in energy. Uniform reversal is a climbing elastic band on which the columns of atoms along c are held in step. The atoms are otherwise free. A barrier is its top over the starting state. That top wasn't tested for a second unstable direction, so a lower way may lie beside it. The polarisation is half the charge that a reversal moves along c, by Berry phases. Those phases, and the images' and the reversed state's energies, are at (¼, ¼, ¼). The steepest slope is the field along c at which the band's own path would run downhill throughout. Nothing is relaxed in a field, so it only estimates the intrinsic coercive field. Real films switch by nuclei and moving walls, at lower fields. The free path holds no atoms, and its barrier depends on the cell's size. It was searched with PET-MAD, on which its way between the saddles rests. The other methods have only the saddle that is highest in the main one.", "known_errors": ["The checks against measurements give mean differences, for r²SCAN+rVV10 unless another method is named. Our marks were set beforehand. A value's is in brackets, and changes between compositions or stresses have to be within 50% of their size, with 80% going the right way.", "The polarisation, against the remanent one of AlScN, AlBN, AlYN, AlGdN, GaScN and ZnMgO films: 7% off on 15 values (mark 10%); the changes are 37% off; 6 of 6 go the right way. This met our marks.", "The steepest slope of a uniform reversal's energy against its polarisation, in stress-free cells, against alloy films' coercive fields: 4.0 times as large on 9 values (mark 50%). This missed our marks. In clamped AlScN it's 6 times. Films switch by nuclei and moving walls.", "That slope's relative changes, against those of coercive fields: the changes are 39% off; 12 of 14 go the right way. This met our marks.", "Barriers have no measured values. Other dopants weren't checked, nor the effects of vacancies.", "VASP's r²SCAN+rVV10 differs by 1% on 6 barriers (of 228 meV per formula unit on average).", "In undoped crystals, on 24 barriers (of 409 meV per formula unit on average), the differences from the RPA are 3% for r²SCAN+rVV10, 4% for r²SCAN, 8% for PBEsol, 4% for LDA and 2% for HSE06.", "The free path is searched twice, the second time harder, and the lower sound one is kept. ", "Our DFT code warns that the Berry phases' mesh is coarse, but 2×2×4 k-points changed 7 polarisations by 0.2% at most.", "Another quasi-random arrangement of the dopants changed 12 uniform barriers by 4% on average, and 19 meV per formula unit at most."], "starting_state": {"r²SCAN+rVV10": {"a_A": 3.221, "c_A": 5.204, "c_over_a": 1.616, "mean_u": 0.3788, "least_and_most_buckling_of_a_column_A": [0.52, 0.67], "volume_per_cation_site_A3": 23.38, "by_element": {"Ga": {"coordination": 4.0, "bond_A": 1.951, "bader_charge_e": 1.66}, "Lu": {"coordination": 4.0, "bond_A": 2.145, "bader_charge_e": 1.96}, "N": {"coordination": 3.9, "bond_A": 1.959, "bader_charge_e": -1.68}}, "mean_stress_in_the_plane_GPa": 0.0}, "gap_eV": {"r²SCAN+rVV10": 2.41, "HSE06": 3.27}}, "uniform_reversal": {"by the layered hexagonal structure": {"motion": "Each buckled layer flattens, and buckles the other way.", "barrier_meV_per_formula_unit": {"r²SCAN+rVV10": 515.0, "r²SCAN": 507.6, "PBEsol": 489.3, "LDA": 514.3, "HSE06": 516.7}, "polarisation_uC_per_cm2": {"r²SCAN+rVV10": 128.7, "r²SCAN": 128.2, "PBEsol": 128.5, "LDA": 131.2}, "steepest_slope_as_a_field_there_and_back_MV_per_cm": {"r²SCAN+rVV10": [41.4, 41.5], "r²SCAN": [40.9, 41.0], "PBEsol": [39.3, 39.4], "LDA": [41.7, 41.7]}, "reversed_state's_energy_meV_per_formula_unit": {"r²SCAN+rVV10": 0.1, "r²SCAN": 0.1, "PBEsol": 0.0, "LDA": 0.0}, "r²SCAN+rVV10": {"anions'_mean_travel_against_the_cations_A": 1.262, "effective_charge_of_an_anion_over_that_travel_e": -2.98, "images": {"charge_switched_uC_per_cm2": [0.0, 2.8, 13.2, 32.8, 59.6, 92.9, 128.8, 165.3, 198.3, 225.1, 244.9, 254.7, 257.5], "energy_meV_per_formula_unit": [0.0, 4.5, 33.7, 126.4, 287.0, 449.5, 515.5, 447.1, 285.0, 124.2, 31.2, 4.5, 0.1], "largest_force_left_eV_per_A": 0.04}}, "top": {"r²SCAN+rVV10": {"a_A": 3.221, "c_A": 5.068, "c_over_a": 1.573, "mean_u": 0.5, "least_and_most_buckling_of_a_column_A": [-0.01, 0.0], "volume_per_cation_site_A3": 22.77, "by_element": {"Ga": {"coordination": 3.1, "bond_A": 1.849, "bader_charge_e": 1.69}, "Lu": {"coordination": 4.3, "bond_A": 2.131, "bader_charge_e": 1.96}, "N": {"coordination": 3.0, "bond_A": 1.857, "bader_charge_e": -1.71}}, "mean_stress_in_the_plane_GPa": -18.0}, "gap_eV": {"r²SCAN+rVV10": 2.26, "HSE06": 3.11}}}}, "lowest_free_path_found": {"search": "PET-MAD relaxed 10 paths, towards 1 reversed state. The one that was kept, by its r²SCAN+rVV10 top, began as the route by the layered hexagonal structure, taken by single columns. It has 19 high summits in PET-MAD, of which r²SCAN+rVV10 refined 1.", "barrier_meV_per_formula_unit": {"r²SCAN+rVV10": 107.6, "r²SCAN": 101.4, "PBEsol": 101.0, "LDA": 108.2, "HSE06": 98.3}, "r²SCAN+rVV10": {"barrier_eV_per_cell": 5.16, "barrier_over_the_lowest_uniform_one": 0.21, "columns_at_the_top": {"under a fifth of the way": 7, "on their way": 1, "over four fifths of the way": 16}}, "top": {"r²SCAN+rVV10": {"a_A": 3.221, "c_A": 5.301, "c_over_a": 1.646, "mean_u": 0.5452, "least_and_most_buckling_of_a_column_A": [-0.7, 0.72], "volume_per_cation_site_A3": 23.82, "by_element": {"Ga": {"coordination": 3.9, "bond_A": 1.942, "bader_charge_e": 1.66}, "Lu": {"coordination": 4.0, "bond_A": 2.152, "bader_charge_e": 1.97}, "N": {"coordination": 3.8, "bond_A": 1.951, "bader_charge_e": -1.69}}, "mean_stress_in_the_plane_GPa": -1.6}, "gap_eV": {"r²SCAN+rVV10": 2.2, "HSE06": 3.06}}}, "changes": {"from": "GaN with Lu on 8.33% of the cation sites, stress-free", "the barrier to uniform reversal by the layered hexagonal structure, in meV per formula unit": {"r²SCAN+rVV10": 99.1, "r²SCAN": 84.7, "PBEsol": 95.4, "LDA": 105.9, "HSE06": 98.0, "methods_agree_on_the_sign": "yes"}, "the barrier on the lowest free path found, in meV per formula unit": {"r²SCAN+rVV10": 2.2, "r²SCAN": 2.1, "PBEsol": 2.5, "LDA": 2.5, "HSE06": 3.3, "methods_agree_on_the_sign": "yes"}, "the polarisation that reverses by the layered hexagonal structure, in μC/cm²": {"r²SCAN+rVV10": 0.0, "r²SCAN": 0.0, "PBEsol": 0.0, "LDA": 0.0, "methods_agree_on_the_sign": "too close to tell"}}, "r²SCAN+rVV10_structure_at_the_top_by_the_layered_hexagonal_structure": {"cell_A": [[9.663, 0.0, 0.0], [0.0, 11.158, 0.0], [0.0, 0.0, 10.136]], "fractional_positions": {"Ga": "0.0026 0.0007 0.9716; 0.1677 0.2517 0.9721; 0.0026 0.1673 0.2124; 0.1644 0.4182 0.2215; 0.9917 0.0018 0.4674; 0.1586 0.2503 0.4673; 0.9996 0.1687 0.7286; 0.1626 0.4162 0.7138; 0.0021 0.4995 0.9708; 0.1674 0.7502 0.9666; 0.0035 0.6660 0.2115; 0.1645 0.9144 0.2199; 0.9899 0.4996 0.4683; 0.1568 0.7498 0.4715; 0.9987 0.6650 0.7284; 0.1616 0.9164 0.7178; 0.3323 0.9990 0.9694; 0.4987 0.2467 0.9630; 0.3302 0.1680 0.2192; 0.4975 0.4084 0.2213; 0.5071 0.2478 0.4788; 0.3287 0.1614 0.7217; 0.3324 0.5006 0.9659; 0.4985 0.7514 0.9703; 0.3300 0.6686 0.2189; 0.4976 0.9232 0.2199; 0.5066 0.7522 0.4688; 0.3304 0.6734 0.7173; 0.5018 0.9163 0.7204; 0.6665 0.9986 0.9686; 0.8337 0.2484 0.9728; 0.6661 0.1663 0.2105; 0.8354 0.4099 0.2072; 0.6747 0.0011 0.4713; 0.8331 0.2492 0.4672; 0.6722 0.1597 0.7284; 0.8384 0.4156 0.7331; 0.6671 0.4999 0.9691; 0.8351 0.7512 0.9754; 0.8367 0.9226 0.2122; 0.6745 0.4989 0.4732; 0.8362 0.7514 0.4639; 0.6723 0.6738 0.7228; 0.8378 0.9168 0.7269", "Lu": "0.3318 0.0001 0.4701; 0.5037 0.4154 0.7230; 0.3308 0.5030 0.4669; 0.6665 0.6650 0.2184", "N": "0.0031 0.0038 0.2069; 0.1660 0.2515 0.2117; 0.9973 0.1645 0.4783; 0.1452 0.4116 0.4529; 0.0006 0.0026 0.7321; 0.1673 0.2516 0.7276; 0.0006 0.1681 0.9627; 0.1697 0.4178 0.9831; 0.9969 0.5010 0.2065; 0.1659 0.7485 0.2080; 0.9971 0.6620 0.4785; 0.1447 0.9107 0.4603; 0.0017 0.4988 0.7326; 0.1630 0.7525 0.7300; 0.9990 0.6668 0.9614; 0.1686 0.9165 0.9774; 0.3300 0.0024 0.2341; 0.4971 0.2454 0.2102; 0.3322 0.1866 0.4720; 0.5177 0.4111 0.4893; 0.3296 0.9951 0.7054; 0.5013 0.2288 0.7310; 0.3313 0.1639 0.9688; 0.4973 0.4160 0.9541; 0.3365 0.5005 0.2337; 0.4844 0.7613 0.2113; 0.3323 0.6894 0.4706; 0.5200 0.9129 0.4826; 0.3178 0.5089 0.7004; 0.5021 0.7484 0.7276; 0.3338 0.6650 0.9664; 0.4976 0.9181 0.9577; 0.6661 0.9993 0.2073; 0.8359 0.2451 0.2219; 0.6690 0.1641 0.4612; 0.8322 0.4133 0.4692; 0.6711 0.9958 0.7328; 0.8317 0.2502 0.7182; 0.6676 0.1664 0.9777; 0.8347 0.4144 0.9711; 0.6646 0.4797 0.2041; 0.8506 0.7596 0.2273; 0.6690 0.6635 0.4562; 0.8332 0.9161 0.4669; 0.6859 0.5122 0.7376; 0.8370 0.7534 0.7118; 0.6676 0.6688 0.9846; 0.8350 0.9166 0.9723"}}, "run_times": ["one route's r²SCAN+rVV10 relaxations and elastic bands in our DFT code, with starts and steps from PET-MAD (96 atoms): 633 s on 8 vCPUs (Intel Xeon).", "a search for paths with PET-MAD, and its r²SCAN+rVV10 saddles in our DFT code, 2 runs (96 atoms): 3,737 to 5,801 s each on 16 vCPUs (Intel Xeon).", "r²SCAN+rVV10 single points in our DFT code, with a search for lower electronic states and Bader charges (96 atoms): 662 s on 8 vCPUs (Intel Xeon).", "the phases, bands and saddle relaxed again in r²SCAN, in our DFT code, with steps from PET-MAD (96 atoms): 924 s on 8 vCPUs (AMD EPYC).", "r²SCAN single points in our DFT code, with a search for lower electronic states (96 atoms): 101 s on 8 vCPUs (AMD EPYC).", "the phases, bands and saddle relaxed again in PBEsol, in our DFT code, with steps from PET-MAD (96 atoms): 473 s on 8 vCPUs (Intel Xeon).", "PBEsol single points in our DFT code, with a search for lower electronic states (96 atoms): 77 s on 8 vCPUs (AMD EPYC).", "the phases, bands and saddle relaxed again in LDA, in our DFT code, with steps from PET-MAD (96 atoms): 624 s on 8 vCPUs (Intel Xeon).", "LDA single points in our DFT code, with a search for lower electronic states (96 atoms): 89 s on 8 vCPUs (AMD EPYC).", "HSE06 single points in our DFT code, with a search for lower electronic states (96 atoms): 32 s on one H100.", "r²SCAN+rVV10 single points in our DFT code, with a search for lower electronic states and Berry phases (96 atoms): 182 s on 8 vCPUs (Intel Xeon).", "r²SCAN single points in our DFT code, with a search for lower electronic states and Berry phases (96 atoms): 256 s on 8 vCPUs (AMD EPYC).", "PBEsol single points in our DFT code, with a search for lower electronic states and Berry phases (96 atoms): 299 s on 8 vCPUs (Intel Xeon).", "LDA single points in our DFT code, with a search for lower electronic states and Berry phases (96 atoms): 181 s on 8 vCPUs (AMD EPYC)."]}